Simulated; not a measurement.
{"formula": "Sc2CrFe3", "space_group": "P6_3/mmc", "property": "magnetic ground state among collinear orders", "method": {"name": "r²SCAN", "program": "dft", "known_error": "On metals of V to Ni other than oxides and halides in our tests, it told rightly whether a magnet has a net moment or is an antiferromagnet in 82 of 96, made strong magnets' net moments 14% too large on average, and gave moments to 13 of 22 that have no magnetic order. Its competing phases and elements may have used any of our builds. Put on one zero, their energies agreed within 0.13 meV per atom in nine of ten, but about one magnetic run in fifty ended in another state."}, "notes": ["The moments are spins alone, and a site's is that within a sphere whose radius is about 0.4 of its atom's shortest bond.", "Moments that are too large can reverse the polarisation's sign, as they do in iron.", "r²SCAN puts the magnetic metals Cr, Fe and Co too low in energy beside many of their compounds, so one that has been made can seem unstable, most of all where that element is among its competing phases.", "In our tests r²SCAN made most magnetic metals' net moments too large, a few by over half. A weak moment can be several times too large, and even a large one may not be real."], "caution": "Some of these results are doubtful; see the notes after them.", "values": {"magnetic_order": "ferrimagnetic", "kind_of_order_is_decided_in_this_method": true, "net_moment_μB_per_formula_unit": 2.83, "magnetisation_T": 0.37, "site_moments_μB": {"Sc": -0.39, "Cr": -2.68, "Fe": 2.45}, "spin_polarisation_at_fermi_level_percent": -2, "list_of_orders": [{"order": "the ground state's order (spins opposed in none of the Fe–Fe pairs at 2.43 Å, all of the Cr–Fe pairs at 2.55 Å and none of the Fe–Fe pairs at 4.37 Å)", "energy_meV_per_magnetic_atom": 0}, {"order": "spins opposed in none of the Fe–Fe pairs at 2.43 Å, half of the Cr–Fe pairs at 2.55 Å and none of the Fe–Fe pairs at 4.37 Å", "energy_meV_per_magnetic_atom": 69}, {"order": "spins opposed in none of the Fe–Fe pairs at 2.43 Å, half of the Cr–Fe pairs at 2.55 Å and half of the Fe–Fe pairs at 4.37 Å", "energy_meV_per_magnetic_atom": 71}]}, "structure": {"cell": {"a": 5.04, "c": 8.215}, "sites": [["Sc", "4f", "1/3", "2/3", 0.0647], ["Cr", "2a", 0, 0, 0], ["Fe", "6h", 0.8274, 0.6548, 0.25]], "relaxed_in": "r²SCAN", "starting_structure": "a calculated one from the Alexandria database"}, "ground_state": {"method": "r²SCAN", "program": "dft", "energy_above_hull_meV_per_atom": 85}, "notes_on_the_results": {"notes": ["By their coarse meshes of k-points, the list's energies can be several meV off.", "The polarisation is averaged over about 0.1 eV, and is negative since it favours the minority spin.", "Spins are parallel out to 2.43 Å, and opposed in all of the Cr–Fe pairs at 2.55 Å and in none of the Fe–Fe pairs at 2.61 Å.", "This is the lowest state found from 26 collinear starts. The list's distances and energies, per Cr or Fe atom, are from rougher runs with fewer k-points, on the structure relaxed from parallel spins. Some spins of a parallel start turned over by themselves, so there is no relaxed parallel state to compare with. The list leaves out further states, from +91 up."]}}